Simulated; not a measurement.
{"formula": "Tb4Ni13C4", "space_group": "Cmmm", "property": "optical response and colour of a metal", "method": {"name": "r²SCAN", "program": "our DFT code", "known_error": "In our tests on 21 metals, its reflectance near 633 nm missed the measured one by 4 percentage points in the median, but by 19 to 28 in copper, TiN and AuAl₂, and in an earlier test by 38 in VN."}, "notes": ["The spectrum is that of independent particles, without local fields or spin–orbit coupling. The free electrons' damping isn't calculated, but taken as 0.1 eV. The transitions between bands are smeared by 0.1 eV, and their lifetimes, which would smooth peaks and dips, are left out.", "A reflectance is a flat surface's at normal incidence, and the colour is that of its mirror reflection in daylight. They and ε are means over polarisations. The film is free-standing and has that mean ε, and the sunlight is AM1.5G. The sphere is far smaller than the wavelength, and a value for a range is a mean over photon energy.", "The 4f electrons of Tb are held in the core, so every transition from or to them is missing.", "The lowest plasmon is taken as the first energy at which ε₁ rises through zero with an ε₂ under 2, or under 5 if that zero is sharp. The strongest peak of energy loss can lie far higher. Over 8 eV ε₁ often grazes zero, so the plasmon can be many eV wide, and another zero could have counted. Its energy hasn't been tested against measurement.", "The remaining notes are on the crystal's structure and ground state.", "Tb is calculated as trivalent, with its 4f electrons held in the core, so their moment and levels are left out. Its PAW file is pslibrary's, regenerated with an added f projector that was set by agreement with VASP."], "structure": {"cell": {"a": 11.656, "b": 11.889, "c": 3.843}, "sites": [["Tb", "4g", 0.1528, 0, 0], ["Tb", "4i", 0, 0.3118, 0], ["Ni", "2c", 0.5, 0, 0.5], ["Ni", "4e", 0.25, 0.25, 0], ["Ni", "4g", 0.3775, 0, 0], ["Ni", "8q", 0.1079, 0.1769, 0.5], ["Ni", "8q", 0.1819, 0.3917, 0.5], ["C", "4f", 0.25, 0.25, 0.5], ["C", "4j", 0, 0.0571, 0.5]], "relaxed_in": "r²SCAN", "starting_structure": "a calculated one from the Materials Project"}, "values": {"unscreened_plasma_energy_of_free_electrons_eV": 2.09, "least_unscreened_plasma_energy_over_polarisations_eV": 1.88, "polarisation_of_plasmon_and_onset": "along b", "lowest_plasmon_eV": 13.91, "interband_onset_eV": null, "reflectance_percent": {"450 nm": 49, "550 nm": 51, "633 nm": 55, "650 nm": 55}, "permittivity_at_633_nm": {"ε1": -1.4, "ε2": 20}, "interband_ε2": {"0.5 eV": 74, "0.75 eV": 47, "1 eV": 33, "1.25 eV": 27, "1.5 eV": 23, "2 eV": 19, "3 eV": 12, "5 eV": 7.5}, "plasmonic_quality_−ε1/ε2_at_633_nm": 0.07, "colour_CIELAB": {"L*": 77, "a*": 2, "b*": 3, "C*": 3}, "sunlight_absorbed_by_an_opaque_piece_percent": 44, "daylight_through_a_10_nm_film_percent": 27, "width_of_hyperbolic_range_eV": 0.0, "absorption_of_a_small_sphere_in_water_um2_per_um3": {"400 to 700 nm": 17, "700 to 1350 nm": 5.7}, "mean_interband_ε2_from_800_to_2500_nm": 38}, "ground_state": {"method": "r²SCAN", "program": "our DFT code", "energy_above_hull_meV_per_atom": 4, "magnetic_order_without_4f_moments": "none"}, "notes_on_the_results": {"notes": ["The free electrons' plasma energy is 2.09 eV (2.1 along a, 2.3 along b and 1.9 along c). The plasmon is given for light polarised along b, where the crystal conducts best. That polarisation's ε₁ first rises through zero at 1.00 eV, but with an ε₂ of 31 that is too damped to count as a plasmon. The lowest zero that is sharp, or has little loss, is the plasmon at 13.91 eV.", "For light polarised along b, the ε₂ of the transitions between bands is already over 1 at 0.3 eV, the lowest energy that is looked at, so no onset is given. A clear window, in which it stays under 1 just above the plasmon, is looked for only where the plasmon lies under 5 eV.", "At 633 nm, depending on the polarisation, it reflects 56% along a, 57% along b and 53% along c, a contrast of 4 points.", "The absorption of a small sphere of it in water has no strong, clear peak between 0.5 and 5 eV, but rises to 56 μm² per μm³ by 5 eV. The sphere's plasmon needs ε₁ near −3.5 and a small ε₂.", "From 5.29 eV to 6.43 eV, ε₁ is negative for one polarisation and positive for another, and that is the widest of several such stretches. But to count as hyperbolic it has to be larger in size than ε₂ in both, and no such range is 0.05 eV wide. Within that stretch it comes nearest at 5.92 eV, where ε is 0.64 + 6.6i along a, 0.46 + 7.3i along b and −0.71 + 5.4i along c."]}, "run_times": {"this_property": ["Our DFT code, r²SCAN single point with independent-particle optics (21 atoms, 224 k-points, 112-point k-mesh for the optics, 318 bands, k·p interpolation between the k-points): 97 s on 16 vCPUs (AMD EPYC)."]}}